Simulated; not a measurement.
{"formula": "RuGa2", "space_group": "Fddd", "property": "Bader charges", "method": {"name": "r²SCAN, with Bader's analysis of the density", "program": "our DFT code", "known_error": "In our tests on over 100 crystals, our DFT code's and VASP's mean charges of an element differed by 0.01 e in the median, and by about 0.3 e at most, in perchlorates, where our DFT code's match a calculation with all the electrons."}, "notes": ["A Bader charge is not an oxidation state: in a salt it's usually smaller, and in an alloy it also counts how the atoms share the space.", "Our own script averages the atoms' charges, and gives any maximum of the density on a bond between two like atoms of a non-metal or metalloid to those atoms.", "The remaining notes are on the crystal's structure and ground state.", "In an intermetallic compound, boride, carbide or silicide of a transition metal, the gap in r²SCAN can be too wide as well as too narrow."], "values": {"mean_charges_e": {"Ru": -0.65, "Ga": 0.32}, "mean_basin_volumes_Å3": {"Ru": 17.2, "Ga": 12.4}}, "structure": {"origin_choice": 2, "cell": {"a": 4.727, "b": 8.186, "c": 8.681}, "sites": [["Ru", "8a", 0.125, 0.125, 0.125], ["Ga", "16f", 0.125, 0.4554, 0.125]], "relaxed_in": "r²SCAN", "starting_structure": "a calculated one from the Materials Project"}, "ground_state": {"method": "r²SCAN", "program": "our DFT code", "energy_above_hull_meV_per_atom": 0, "magnetic_order": "none"}, "run_times": {"this_property": ["Our DFT code, r²SCAN single point with Bader charges (6 atoms, 8×8×8 k-mesh): 9 s on 4 vCPUs (AMD EPYC)."]}}